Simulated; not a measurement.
{"formula": "KBrF5", "space_group": "C2/c", "property": "band gap", "method": {"name": "HSE06, without phonons or spin–orbit coupling", "program": "dft", "known_error": "In our tests HSE06 closed several narrow gaps, of up to 0.3 eV, and an optical one of 0.75 eV. A zero can also be false where the real crystal has a lower symmetry."}, "notes": ["The calculation keeps the crystal's symmetry, so it could miss a gap that needs orbitals or charges to order, or atoms to pair."], "caution": "The crystal's structure or ground state is in some doubt; see the notes after the results.", "values": {"band_gap_eV": 0.0}, "structure": {"cell": {"a": 9.274, "b": 5.742, "c": 9.289, "beta": 116.42}, "sites": [["K", "4e", 0, 0.5068, 0.25], ["Br", "4a", 0, 0, 0], ["F", "4e", 0, 0.0131, 0.25], ["F", "8f", 0.1132, 0.2838, 0.0467], ["F", "8f", 0.1907, 0.1686, 0.607]], "relaxed_in": "r²SCAN", "starting_structure": "a calculated one from the Alexandria database"}, "ground_state": {"method": "r²SCAN", "program": "dft", "energy_above_hull_meV_per_atom": 96, "band_gap_eV": 0.0, "magnetic_order": "none"}, "notes_on_the_results": {"notes": ["The valence and conduction bands overlap, by at least 0.04 eV.", "The remaining notes are on the crystal's structure and ground state.", "The ground state's bands, in r²SCAN, touch or overlap only slightly, and that functional can close a real gap."]}, "run_times": {"this_property": ["HSE06 single point with band energies (14 atoms, 75 k-points, bands at 6 k-points): 26 s on 16 vCPUs (Intel Xeon)."]}}